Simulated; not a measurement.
{"formula": "TlAlF4", "space_group": "C2/c", "property": "elastic stiffness", "method": {"name": "r²SCAN, from the stresses under strains of about 1% with the atoms relaxed, at 0 K", "program": "dft", "known_error": "In our tests of r²SCAN on semiconductors and insulators without moments, the bulk modulus was typically 6% from the measured one (167 crystals), and the shear modulus 4%, mostly too high (57)."}, "notes": ["The constants are the independent ones, in Voigt's notation, with x along a and y in the plane of a and b.", "The first three moduli are a polycrystal's, as Hill's means of Reuss's and Voigt's bounds, and they give the sound speeds and the Debye temperature. The hydrostatic bulk modulus is a single crystal's, in the limit of zero pressure. The minimum conductivity is Cahill's estimate of what vibrations alone would carry in the same solid fully disordered, at high temperature, and isn't the crystal's.", "An elastically stable crystal can still have unstable vibrations.", "The values leave out spin–orbit coupling.", "The remaining notes are on the crystal's structure and ground state.", "Without spin–orbit coupling, the gap in r²SCAN of a halide of Tl or Pb is typically about 10% too narrow.", "With spin–orbit coupling a gap in r²SCAN is usually too narrow, so it needn't be nearer the real one than the gap without."], "values": {"bulk_modulus_GPa": 51.2, "shear_modulus_GPa": 30.3, "young_modulus_GPa": 75.9, "poisson_ratio": 0.25, "elastically_stable": true, "elastic_constants_GPa": {"C11": 83.8, "C12": 28.8, "C13": 33.5, "C22": 98.4, "C23": 30.8, "C33": 92.7, "C44": 55.8, "C55": 21.8, "C66": 28.6, "C15": 8.3, "C25": 1.1, "C35": -10.1, "C46": -11.3}, "density_g_per_cm3": 6.25, "hydrostatic_bulk_modulus_GPa": 51.1, "bulk_modulus_bounds_GPa": [51.1, 51.2], "shear_modulus_bounds_GPa": [27.2, 33.4], "universal_anisotropy_index": 1.1, "bulk_over_shear_modulus": 1.69, "young_moduli_along_x_y_z_GPa": [62.2, 83.7, 67.0], "linear_compressibilities_along_x_y_z_per_TPa": [7.46, 6.1, 6.03], "longitudinal_sound_speed_km_per_s": 3.83, "transverse_sound_speed_km_per_s": 2.2, "mean_sound_speed_km_per_s": 2.45, "debye_temperature_K": 305, "minimum_lattice_thermal_conductivity_W_per_m_K": 0.8}, "measured": ["Measured on TlAlF4 (tetragonal, P4/mmm): density 6.09 g/cm³.", "Measured on TlAlF4 (phase not stated): density 6.1 g/cm³."], "structure": {"cell": {"a": 13.588, "b": 5.071, "c": 5.097, "beta": 111.46}, "sites": [["Tl", "4e", 0, 0.2383, 0.25], ["Al", "4c", 0.25, 0.25, 0], ["F", "8f", 0.1126, 0.3133, 0.8568], ["F", "8f", 0.2291, 0.0375, 0.2662]], "relaxed_in": "r²SCAN", "starting_structure": "a calculated one from the Materials Project"}, "ground_state": {"method": "r²SCAN", "program": "dft", "energy_above_hull_meV_per_atom": 0, "magnetic_order": "none"}, "run_times": {"this_property": ["r²SCAN relaxation in a fixed cell for the elastic constants, 9 runs (12 atoms, 120 k-points): from 6 s (1 step) to 14 s (4 steps) on 16 vCPUs (AMD EPYC), summing to 90 s."]}}